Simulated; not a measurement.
{"series": "Guests in place of Hf at the (110) twin boundary of HfO2 (monoclinic)", "what_changes": "the guest or its charge", "about": "These values are gathered from the members' own records, and the series may have further members that aren't given here. A pair of members is compared in the methods that have both. The methods disagree on it if two put it in opposite orders, each by more than any stated margin, and it's otherwise too close to tell if one is within that margin. Signs are counted likewise. A percentage is null where the mean size is within the margin. Agreement between methods doesn't show that they're right.", "quantities": [{"quantity": "segregation energy, in eV: the guest's lowest form at the boundary less its lowest in the bulk, so negative where it's bound", "methods_and_checks": ["r²SCAN relaxations, from a learned potential's search, with the other methods as single points on those structures, scaled to their own lattices. They're at 0 K, with one guest in a small periodic cell. DD-PBE0 is the dielectric-dependent hybrid, with 22.0% of exact exchange, from r²SCAN's ε∞ of the crystal. A guest is kept to its named sort of site, in the bulk too, though it may prefer another. In our tests on 5 cases in oxides, twice the area moved the lowest segregation energy by 0.07 eV on average (12% of the mean size, and at most 0.29 eV). Harder searches on other potentials found a form over 0.05 eV lower, in the bulk or at the boundary, in none of 12 random cases. Our segregation energies in oxides have no lab check, as we found no usable measurement."], "members": [{"member": "Al in place of Hf, at charge -1", "r²SCAN": -0.43, "HSE06": -0.44, "DD-PBE0": -0.43, "PBEsol": -0.4}, {"member": "Si in place of Hf, at charge 0", "r²SCAN": -1.21, "HSE06": -1.2, "DD-PBE0": -1.18, "PBEsol": -0.99}, {"member": "Ti in place of Hf, at charge 0", "r²SCAN": -0.36, "HSE06": -0.38, "DD-PBE0": -0.38, "PBEsol": -0.36}, {"member": "Y in place of Hf, at charge -1", "r²SCAN": -0.5, "HSE06": -0.45, "DD-PBE0": -0.44, "PBEsol": -0.54}, {"member": "Zr in place of Hf, at charge 0", "r²SCAN": -0.03, "HSE06": -0.03, "DD-PBE0": -0.03, "PBEsol": -0.03}, {"member": "La in place of Hf, at charge -1", "r²SCAN": -0.86, "HSE06": -0.81, "DD-PBE0": -0.79, "PBEsol": -0.92}], "agreement": {"margin": 0.05, "all methods": {"on_each_member's_sign": {"agree": 5, "disagree": 0, "too_close_to_tell": 1}, "on_each_pair's_order": {"agree": 13, "disagree": 0, "too_close_to_tell": 2}}, "HSE06 against r²SCAN": {"on_each_member's_sign": {"agree": 5, "disagree": 0, "too_close_to_tell": 1}, "on_each_pair's_order": {"agree": 14, "disagree": 0, "too_close_to_tell": 1}, "mean_difference": 0.0133, "mean_absolute_difference_as_percent_of_the_mean_size": 4.1, "mean_absolute_difference_in_changes_between_members_as_percent_of_their_mean_size": 7.2}, "DD-PBE0 against r²SCAN": {"on_each_member's_sign": {"agree": 5, "disagree": 0, "too_close_to_tell": 1}, "on_each_pair's_order": {"agree": 13, "disagree": 0, "too_close_to_tell": 2}, "mean_difference": 0.0233, "mean_absolute_difference_as_percent_of_the_mean_size": 5.3, "mean_absolute_difference_in_changes_between_members_as_percent_of_their_mean_size": 8.8}, "PBEsol against r²SCAN": {"on_each_member's_sign": {"agree": 5, "disagree": 0, "too_close_to_tell": 1}, "on_each_pair's_order": {"agree": 14, "disagree": 0, "too_close_to_tell": 1}, "mean_difference": 0.025, "mean_absolute_difference_as_percent_of_the_mean_size": 10.3, "mean_absolute_difference_in_changes_between_members_as_percent_of_their_mean_size": 21.6}}}, {"quantity": "change in the ideal work of separation, in eV for each guest, when the boundary is parted into two free faces, with the guest in its lowest form on or just under either face", "methods_and_checks": ["r²SCAN relaxations, from a learned potential's search, with the other methods as single points on those structures, scaled to their own lattices. They're at 0 K, with one guest in a small periodic cell. DD-PBE0 is the dielectric-dependent hybrid, with 22.0% of exact exchange, from r²SCAN's ε∞ of the crystal. A guest is kept to its named sort of site, in the bulk too, though it may prefer another. In our tests on 5 cases in oxides, twice the area moved the lowest segregation energy by 0.07 eV on average (12% of the mean size, and at most 0.29 eV). Harder searches on other potentials found a form over 0.05 eV lower, in the bulk or at the boundary, in none of 12 random cases. Too few measurements could be compared to pass or fail our changes to cohesion in oxides. r²SCAN had the wrong sign for the only guest with a value, which loose tests find to strengthen Al₂O₃'s boundaries."], "members": [{"member": "Si in place of Hf, at charge 0", "r²SCAN": -0.95, "HSE06": -0.96, "DD-PBE0": -0.97, "PBEsol": -0.88}, {"member": "Ti in place of Hf, at charge 0", "r²SCAN": -0.47, "HSE06": -0.48, "DD-PBE0": -0.48, "PBEsol": -0.44}, {"member": "Zr in place of Hf, at charge 0", "r²SCAN": -0.16, "HSE06": -0.13, "DD-PBE0": -0.13, "PBEsol": -0.13}], "agreement": {"margin": 0.05, "all methods": {"on_each_member's_sign": {"agree": 3, "disagree": 0}, "on_each_pair's_order": {"agree": 3, "disagree": 0}}, "HSE06 against r²SCAN": {"on_each_member's_sign": {"agree": 3, "disagree": 0}, "on_each_pair's_order": {"agree": 3, "disagree": 0}, "mean_difference": 0.00333, "mean_absolute_difference_as_percent_of_the_mean_size": 3.2, "mean_absolute_difference_in_changes_between_members_as_percent_of_their_mean_size": 5.1}, "DD-PBE0 against r²SCAN": {"on_each_member's_sign": {"agree": 3, "disagree": 0}, "on_each_pair's_order": {"agree": 3, "disagree": 0}, "mean_difference": 0.0, "mean_absolute_difference_as_percent_of_the_mean_size": 3.8, "mean_absolute_difference_in_changes_between_members_as_percent_of_their_mean_size": 6.3}, "PBEsol against r²SCAN": {"on_each_member's_sign": {"agree": 3, "disagree": 0}, "on_each_pair's_order": {"agree": 3, "disagree": 0}, "mean_difference": 0.0433, "mean_absolute_difference_as_percent_of_the_mean_size": 8.2, "mean_absolute_difference_in_changes_between_members_as_percent_of_their_mean_size": 5.1}}}]}